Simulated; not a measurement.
{"material": "amorphous SnO₂", "defect": "Br in place of O", "method": "These results are calculated by density functional theory, in the hybrid HSE06 unless a key names another functional. The film is modelled by 6 periodic cells, with no surface, which were chosen from 8 for a low energy and a wide gap. First the learned potential PET-MAD-S 1.6 quenched them from the melt at about 60 K/ps, with springs to keep hot anions from pairing. r²SCAN then aged each by keeping whichever of over 100 local disturbances lowered it, and r²SCAN+rVV10 relaxed it to zero stress. Plain r²SCAN then relaxed its atoms once more. Each site is a random O atom of a cell. The film only relaxes about the defect, and isn't melted or annealed with it, so an impurity that was there during growth may be bonded otherwise. Our plane-wave PAW DFT code relaxed each charge at fixed volume and spin, first in r²SCAN (500 eV) from distorted starts and from the neighbouring charges' structures, and then in HSE06 (450 eV) from the best of those, at the k-point (¼, ¼, ¼), with Γ too for the band edges. Spin–orbit coupling and zero-point motion are left out. Charged cells have Kumagai and Oba's correction, and vertical levels that of Gake et al., both in our own code, with the film's dielectric constants from perturbation theory in r²SCAN, at Γ in one to three of its cells.", "known_error": "In our tests, mostly on vacancies, H and main-group guests in oxides and nitrides, a site's thermodynamic level in HSE06 moved by 0.05 eV in VASP at the same structures (root mean square), by 0.2 in a cell four times as large, and by 0.2 with 60% more starts, which moved a mean of six sites by 0.1. Most hardly moved, and a few by 1 eV or more. Those starts moved HSE06's vertical levels by 0.4 eV, and formation energies in both HSE06 and r²SCAN by 0.2, apart from two sites in Si₃N₄. Where we compared them, HSE06's gaps of such cells lay from about 1.5 eV under measured ones (SiO₂ and AlN) to about 1 over (Nb₂O₅), so whether a level near an edge is in a real film's gap isn't settled.", "check_against_measurements": "In HSE06, eleven vertical levels in amorphous oxides were 0.9 eV from measured absorption, photoemission and detrapping energies (root mean square), which misses our bar of 0.6, though an absorption also has the attraction that these leave out. The error in a change was 1.2 eV, against 2.1 for predicting none. HSE06's thermodynamic levels in two silicate glasses failed against redox potentials in melts: under 80% of pairs were in order, and changes were worse than predicting none. A melt compensates each charge and these cells don't, and the errors follow the defect's charge, by about 1 eV for each unit.", "definitions": "A level is the Fermi level at which two relaxed charges are equal in energy, whatever barrier lies between them. A vertical level keeps the atoms of its first charge, and has no attraction between electron and hole. Each method's edges are its own highest filled and lowest empty levels of the same cell with nothing added. They can be tail states, and they and the film's own traps can lie on the miscoordinated atoms that a fast quench leaves. U is the level at which a charge gains an electron less that at which it loses one. It is given only at sites where every carrier is on or beside the defect, so its mean needn't be the difference of the mean levels. A carrier counts as spread if under about half of it lies in a sphere of 15 atoms' volume. So small a cell can't hold a shallow, hydrogen-like state. A state with no unpaired electron is spin-restricted. Each method has its own state of each charge, which is the lowest that it found, except that one with a spread carrier has to be 0.7 eV lower to count, and one with a carrier trapped elsewhere 0.5 eV. Charges that weren't tried can be lower, as the film itself can trap further carriers. A bond is any contact within 0.45 Å of the covalent radii's sum that no third atom bridges at over 80°. Formation energies have the Fermi level at the method's own valence edge, and exchange atoms with solid Br₂ and O₂ molecules. They leave out what the glass itself gained, where undoing the defect shows a gain. An atom's spin or share is that in its Voronoi cell.", "charges_tried": ["+1", "0", "−1"], "site": "3 of 6", "place_angstrom": [1.18, 5.95, 7.77], "bonds_of_the_O_that_was_there_in_r2scan": "Sn at 2.03, Sn at 2.04, Sn at 2.11 Å", "the_host_cells_atoms_by_number_of_bonds_in_r2scan": {"O": {"2": 6, "3": 63, "4": 1}, "Sn": {"5": 7, "6": 26, "7": 2}}, "structure_before_relaxing_made_from_the_r2scan_host": {"lattice_angstrom": [[11.055, -0.029, 0.294], [-0.033, 10.935, 0.009], [0.3, 0.011, 10.992]], "positions_angstrom": {"O1": [2.7, 7.37, 2.91], "O2": [2.78, 3.49, 9.49], "O3": [7.9, 0.56, 2.01], "O4": [6.84, 5.52, 5.98], "O5": [4.8, 1.74, 8.73], "O6": [2.61, 1.46, 0.22], "O7": [8.23, 10.65, 9.56], "O8": [5.56, 3.01, 2.91], "O9": [2.59, 2.99, 2.46], "O10": [0.61, 1.98, 4.52], "O11": [7.83, 2.96, 0.97], "O12": [1.97, 9.09, 0.44], "O13": [7.21, 7.08, 8.13], "O14": [4.06, 9.74, 4.47], "O15": [9.7, 3.33, 2.94], "O16": [9.35, 5.8, 1.51], "O17": [0.13, 1.37, 2.03], "O18": [7.12, 10.46, 4.66], "O19": [9.08, 8.6, 1.82], "O20": [4.28, 8.81, 1.6], "O21": [10.06, 2.0, 10.49], "O22": [0.79, 4.03, 0.92], "O23": [5.97, 6.22, 0.98], "O24": [1.01, 0.75, 8.56], "O25": [7.3, 2.16, 9.53], "O26": [8.16, 2.06, 5.32], "O27": [6.03, 9.34, 8.86], "O28": [4.52, 7.63, 10.32], "O29": [3.42, 7.42, 5.32], "O30": [0.66, 7.01, 1.48], "O31": [7.35, 5.45, 2.99], "O32": [8.42, 9.14, 6.77], "O33": [9.36, 4.67, 5.61], "O34": [11.0, 7.51, 10.44], "O35": [6.04, 3.33, 7.26], "O36": [6.68, 8.38, 2.82], "O37": [2.47, 0.24, 2.85], "O38": [9.8, 6.7, 7.44], "O39": [1.32, 10.71, 5.54], "O40": [7.27, 4.78, 9.84], "O41": [4.96, 6.11, 3.9], "O42": [10.12, 9.22, 8.73], "O43": [9.99, 0.81, 7.36], "O44": [6.08, 8.06, 5.68], "O45": [10.35, 4.78, 9.79], "O46": [9.61, 10.64, 4.34], "O47": [6.77, 0.32, 7.13], "O48": [5.82, 0.34, 11.05], "O49": [1.97, 8.74, 7.93], "O50": [0.37, 9.19, 2.78], "O51": [0.8, 8.02, 5.4], "O52": [0.29, 5.29, 3.59], "O53": [10.34, 10.58, 0.36], "O54": [3.63, 10.47, 9.78], "O55": [4.91, 3.15, 0.35], "O56": [4.92, 1.18, 5.28], "O57": [8.94, 3.64, 7.96], "O58": [3.32, 3.18, 4.81], "O59": [4.87, 0.6, 2.34], "O60": [3.58, 5.29, 1.36], "O61": [2.79, 1.67, 7.18], "O62": [4.0, 9.92, 7.06], "O63": [9.13, 7.14, 4.39], "O64": [0.76, 3.43, 7.0], "O65": [2.23, 6.09, 10.35], "O66": [4.82, 5.15, 9.44], "O67": [7.8, 7.72, 10.59], "O68": [3.83, 4.72, 6.84], "O69": [4.14, 7.02, 7.84], "Sn70": [6.36, 0.38, 9.14], "Sn71": [0.6, 0.09, 3.59], "Sn72": [5.4, 4.9, 2.38], "Sn73": [7.77, 3.66, 6.32], "Sn74": [5.52, 10.23, 5.81], "Sn75": [8.55, 0.24, 6.04], "Sn76": [9.24, 5.21, 3.61], "Sn77": [0.81, 7.29, 3.57], "Sn78": [3.79, 1.7, 3.6], "Sn79": [10.53, 4.81, 7.51], "Sn80": [4.91, 6.32, 6.04], "Sn81": [0.67, 3.3, 2.94], "Sn82": [11.03, 5.66, 0.33], "Sn83": [9.44, 1.77, 1.52], "Sn84": [8.13, 9.8, 3.11], "Sn85": [8.03, 7.24, 6.11], "Sn86": [2.89, 7.26, 0.87], "Sn87": [6.24, 6.55, 9.92], "Sn88": [2.47, 9.07, 5.92], "Sn89": [3.48, 10.6, 0.98], "Sn90": [10.24, 0.2, 9.46], "Sn91": [7.72, 7.06, 1.58], "Sn92": [4.29, 2.73, 6.44], "Sn93": [2.8, 3.56, 0.54], "Sn94": [4.01, 8.82, 8.76], "Sn95": [5.76, 3.44, 9.37], "Sn96": [8.09, 8.77, 8.82], "Sn97": [11.02, 8.85, 1.03], "Sn98": [0.84, 1.53, 6.55], "Sn99": [8.79, 3.51, 10.0], "Sn100": [0.28, 7.73, 8.12], "Sn101": [2.98, 5.4, 8.56], "Sn102": [2.83, 1.33, 9.2], "Sn103": [4.58, 8.09, 3.49], "Sn104": [6.19, 1.75, 1.34], "Br105": [1.18, 5.95, 7.77]}}, "gap_in_hse06_ev": 2.38, "gap_in_r2scan_ev": 1.26, "levels": [{"charges": "+1/0", "above_valence_edge_in_hse06_ev": null, "below_conduction_edge_in_hse06_ev": null, "notes_on_hse06": ["Here there is no value, as a carrier is spread over the cell at charge 0."]}, {"charges": "0/−1", "above_valence_edge_in_hse06_ev": null, "below_conduction_edge_in_hse06_ev": null, "notes_on_hse06": ["Here there is no value, as a carrier is spread over the cell at charge 0."]}, {"charges": "+1/−1", "above_valence_edge_in_hse06_ev": 2.91, "below_conduction_edge_in_hse06_ev": -0.54, "above_valence_edge_in_r2scan_ev": 2.0, "notes_on_hse06": ["Here it lies above the conduction edge, so charge −1 is at best metastable.", "Here a carrier lies mainly on the film's atoms beyond the defect's first neighbours at charge −1, in a trap that the film has anyway or that the defect made."]}], "states_in_hse06": [{"charge": "+1", "unpaired_electrons": 0, "lowest_of_the_charges_tried_at_fermi_levels": "throughout the gap", "formation_energy_in_r2scan_ev": 2.27, "correction_included_in_hse06_ev": 0.22, "bonds_of_the_added_Br": "Sn at 2.56, Sn at 2.69 Å", "other_minima": [{"uncorrected_energy_over_this_in_hse06_ev": 0.06, "unpaired_electrons": 0}], "unpaired_electrons_tried_in_either_method": [0], "starts": {"HSE06": 2, "r²SCAN": 6}, "largest_force_ev_per_angstrom": 0.029, "relaxed_positions_of_atoms_that_moved_over_0.15_angstrom": {"O16": [9.42, 5.94, 1.62], "O28": [4.36, 7.52, 10.26], "O30": [0.93, 6.96, 1.33], "O34": [10.81, 7.57, 10.65], "O38": [10.03, 6.67, 7.74], "O51": [0.83, 8.23, 5.16], "O57": [8.75, 3.72, 7.99], "O60": [3.52, 5.35, 1.23], "O64": [0.42, 3.18, 7.51], "O65": [1.65, 6.21, 9.46], "O68": [4.12, 4.67, 6.83], "Sn79": [10.4, 4.72, 7.53], "Sn86": [2.96, 7.4, 0.94], "Sn100": [0.39, 7.67, 8.44], "Sn101": [3.12, 5.34, 8.45], "Br105": [1.55, 5.61, 6.28]}}, {"charge": "0", "unpaired_electrons": 1, "carriers": "some spread over the cell", "bonds_of_the_added_Br": "Sn at 2.56, Sn at 2.72 Å", "atoms_with_most_spin": [{"atom": "Sn77", "spin": 0.03, "from_the_added_atom_angstrom": 3.3, "bonds": "O at 1.94, O at 1.99, O at 2.05, O at 2.09, O at 2.19 Å"}], "other_minima": [{"uncorrected_energy_over_this_in_hse06_ev": 0.1, "unpaired_electrons": 1}, {"uncorrected_energy_over_this_in_hse06_ev": 0.34, "unpaired_electrons": 1, "carriers": "some trapped elsewhere in the film"}], "unpaired_electrons_tried_in_either_method": [1], "starts": {"HSE06": 5, "r²SCAN": 13}, "largest_force_ev_per_angstrom": 0.028, "relaxed_positions_of_atoms_that_moved_over_0.15_angstrom": {"O16": [9.4, 5.91, 1.6], "O24": [1.07, 0.61, 8.56], "O28": [4.35, 7.52, 10.26], "O30": [0.9, 6.96, 1.32], "O34": [10.8, 7.57, 10.64], "O35": [6.1, 3.19, 7.28], "O38": [10.04, 6.67, 7.71], "O49": [2.03, 8.6, 7.88], "O51": [0.82, 8.24, 5.19], "O57": [8.75, 3.72, 7.98], "O60": [3.51, 5.35, 1.24], "O64": [0.42, 3.18, 7.52], "O65": [1.63, 6.21, 9.43], "O68": [4.12, 4.66, 6.83], "Sn79": [10.4, 4.72, 7.52], "Sn86": [2.94, 7.4, 0.95], "Sn100": [0.39, 7.67, 8.43], "Sn101": [3.12, 5.33, 8.44], "Br105": [1.56, 5.58, 6.23]}}, {"charge": "−1", "unpaired_electrons": 0, "carriers": "some trapped elsewhere in the film", "formation_energy_in_r2scan_ev": 6.27, "correction_included_in_hse06_ev": -0.01, "bonds_of_the_added_Br": "Sn at 2.57, Sn at 2.94 Å", "trapped_pairs": [{"what": "a pair of electrons", "mainly_on": [{"atom": "Sn101", "share": 0.33, "from_the_added_atom_angstrom": 3.5, "bonds": "O at 2.10, O at 2.12, O at 2.15, O at 2.19 Å"}, {"atom": "O65", "share": 0.14, "from_the_added_atom_angstrom": 5.5, "bonds": "Sn at 2.05, Sn at 2.08, Sn at 2.19 Å"}]}], "other_minima": [{"uncorrected_energy_over_this_in_hse06_ev": 0.23, "unpaired_electrons": 0, "carriers": "some spread over the cell"}, {"uncorrected_energy_over_this_in_hse06_ev": 0.8, "unpaired_electrons": 2, "carriers": "some away from the defect"}], "unpaired_electrons_tried_in_either_method": [0, 2], "starts": {"HSE06": 3, "r²SCAN": 27}, "largest_force_ev_per_angstrom": 0.014, "relaxed_positions_of_atoms_that_moved_over_0.15_angstrom": {"O2": [2.67, 3.32, 9.63], "O8": [5.69, 3.01, 2.79], "O13": [7.85, 7.0, 7.9], "O14": [4.03, 9.54, 4.53], "O16": [9.23, 5.91, 1.51], "O22": [0.75, 3.93, 1.03], "O24": [1.12, 0.55, 8.56], "O28": [4.35, 7.6, 10.36], "O29": [3.34, 7.26, 5.85], "O34": [11.02, 7.5, 10.6], "O38": [10.48, 6.53, 7.47], "O40": [7.16, 4.81, 9.73], "O45": [10.34, 4.82, 10.01], "O49": [2.14, 8.54, 8.02], "O51": [0.83, 8.14, 5.31], "O52": [0.05, 5.42, 3.23], "O56": [4.74, 1.05, 5.31], "O57": [8.96, 3.86, 7.9], "O58": [3.98, 3.38, 4.67], "O60": [3.55, 5.22, 1.51], "O64": [0.51, 3.17, 7.54], "O65": [2.17, 5.96, 10.63], "O66": [4.57, 5.04, 9.59], "O67": [7.64, 7.67, 10.46], "O68": [4.02, 4.66, 7.04], "O69": [5.1, 7.08, 8.04], "Sn76": [9.1, 5.25, 3.51], "Sn79": [10.65, 4.65, 7.08], "Sn82": [10.99, 5.61, 0.55], "Sn85": [7.95, 7.39, 5.96], "Sn87": [6.02, 6.5, 9.86], "Sn91": [7.62, 7.14, 1.46], "Sn100": [0.44, 7.63, 8.4], "Sn101": [2.68, 5.17, 8.64], "Br105": [1.68, 4.84, 5.3]}}]}